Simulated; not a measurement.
{"formula": "Ba2GaSn2", "space_group": "Amm2", "property": "Mössbauer parameters", "of": {"nucleus": "119Sn"}, "method": {"name": "r²SCAN", "program": "dft", "known_error": "In our tests its isomer shifts missed 27 measured ones by 0.12 mm/s on average, and its splittings were typically a quarter off, and too large for tin(II)."}, "notes": ["The parameters are for atoms at rest. Velocities are for the γ ray of 23.87 keV. The splitting has the sign of eQVzz, for the excited level's tabulated quadrupole moment Q of −132 mb (Stone, IAEA, INDC(NDS)-0833, 2021). A site's number counts its element's sites in the structure's order.", "The isomer shift is against CaSnO₃ or SnO₂, from the density at the nucleus by a straight line that is fitted to the measured shifts of 27 sites. How well it ranks similar crystals hasn't been tested.", "Spin–orbit coupling is left out, which can move the gradients at and beside Sn. In our tests it moved some heavy elements' by next to nothing, and Bi's in Bi₂Se₃ by over half."], "structure": {"cell": {"a": 5.058, "b": 4.384, "c": 15.554}, "sites": [["Ba", "2a", 0, 0, 0], ["Ba", "2a", 0, 0, 0.2376], ["Ga", "2b", 0.5, 0, 0.4252], ["Sn", "2b", 0.5, 0, 0.608], ["Sn", "2b", 0.5, 0, 0.8278]], "relaxed_in": "r²SCAN", "starting_structure": "a calculated one from the Alexandria database"}, "values": {"sites": {"Sn1": {"isomer_shift_mm_per_s": 2.29, "quadrupole_splitting_mm_per_s": 1.95, "Vzz_1e21_V_per_m2": -23.2, "asymmetry": 0.29, "Vzz_axis": "along a"}, "Sn2": {"isomer_shift_mm_per_s": 2.08, "quadrupole_splitting_mm_per_s": -0.94, "Vzz_1e21_V_per_m2": 10.3, "asymmetry": 0.77, "Vzz_axis": "along c"}}, "mean_isomer_shift_mm_per_s": 2.19}, "ground_state": {"method": "r²SCAN", "program": "dft", "energy_above_hull_meV_per_atom": 112, "magnetic_order": "none"}, "notes_on_the_results": {"notes": ["By Löwdin's projections, Sn1's valence shell holds 1.47 s and 2.74 p electrons, of which the p orbital along the axis of Vzz holds 1.11 electrons, and the two across it 0.81 each on average; Sn2's valence shell holds 1.33 s and 2.81 p electrons, of which the p orbital along the axis of Vzz holds 0.87 electrons, and the two across it 0.97 each on average. These counts move charge from anions to cations, so they compare only between sites with like neighbours, and to about 0.03 electron. In our tests such counts followed large changes of a gradient, but not always those of about 10%. In a few test crystals an s electron was worth about +3.6 mm/s of shift, and a p electron −0.4."]}, "run_times": {"this_property": ["r²SCAN single point with electric field gradients (5 atoms, 2,304 k-points): 21 s on 16 vCPUs (Intel Xeon).", "r²SCAN single point with electric field gradients (5 atoms, 1,050 k-points): 49 s on 4 vCPUs (Intel Xeon).", "r²SCAN single point (5 atoms, 576 k-points): 44 s on 4 vCPUs (Intel Xeon).", "Together these used 12 vCPU-minutes."]}}